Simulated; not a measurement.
{"series": "A free film of ZrO2 with faces that come from the fluorite cube's {111}, 5 layers of cations thick, at -1.5% biaxial strain, bare", "what_changes": "the phase and its face", "about": "These values are gathered from the members' own records, and the series may have further members that aren't given here. A pair of members is compared in the methods that have both. The methods disagree on it if two put it in opposite orders, each by more than any stated margin, and it's otherwise too close to tell if one is within that margin. Signs are counted likewise. A percentage is null where the mean size is within the margin. Agreement between methods doesn't show that they're right.", "quantities": [{"quantity": "the mean surface energy of its two faces, in J/m²", "methods_and_checks": ["Single points, in VASP unless another code is named, on r²SCAN+rVV10 structures that the learned potential PET-MAD searched, at 0 K with static nuclei. One-shot HSE06 is HSE06's energy and levels on r²SCAN+rVV10's orbitals, without self-consistency. r²SCAN+rVV10's bare surface energies, as means over Wulff shapes, against 17 measured on oxides, nearly all by calorimetry on powders: 28% off on average (our mark is 25%), and 7 are too large in size; the changes between them are 79% off (mark 50%), and 37 of 49 go the right way. This missed our marks. The measurements disagree too: monoclinic ZrO2 has 3.45 J/m² by its heat of solution (Radha et al., 2009), and 1.93 by that of adsorbing water (Drazin and Castro, 2015). r²SCAN+rVV10's shifts of the outer atoms, against 18 from diffraction on TiO2, Al2O3, MgO and ZnO: 64% off on average (our mark is 40%), and 12 are too large in size; 16 of 18 have the right sign. This missed our marks. A search with twice the effort, from another seed, found a lower form, by over 0.02 J/m², in 0 of 40 bare films that keep their phase. The largest gain was 0.00 J/m², or 0% of their mean surface energy. The records give the forms so found, but a film with no such start may have missed as much."], "members": [{"member": "antipolar orthorhombic (Pbca), (211)", "r²SCAN+rVV10": 1.414, "r²SCAN": 1.165, "PBEsol": 1.119, "LDA": 1.369, "one-shot HSE06": 1.062}, {"member": "cubic (Fm-3m), (111)", "note": "It keeps its phase only while its symmetry is held.", "r²SCAN+rVV10": 1.14, "r²SCAN": 0.899, "PBEsol": 0.892, "LDA": 1.144, "one-shot HSE06": 0.828}, {"member": "cubic P-43m (the rhombohedral R3m phase before any strain), (111)", "note": "It keeps its phase only while its symmetry is held.", "r²SCAN+rVV10": 1.272, "r²SCAN": 1.041, "PBEsol": 1.014, "LDA": 1.246, "one-shot HSE06": 0.96}, {"member": "monoclinic (P2₁/c), (-111)", "r²SCAN+rVV10": 1.317, "r²SCAN": 1.085, "PBEsol": 1.027, "LDA": 1.245, "one-shot HSE06": 0.979}, {"member": "monoclinic (P2₁/c), (111)", "r²SCAN+rVV10": 1.519, "r²SCAN": 1.284, "PBEsol": 1.23, "LDA": 1.472, "one-shot HSE06": 1.177}, {"member": "polar orthorhombic (Pca2₁), (111)", "note": "A film that we count as having left this phase is 0.11 J/m² lower in r²SCAN+rVV10. Its faces have over 11 μC/cm² of uncancelled charge. Any faces with which it leaves its phase are passed over, so its faces needn't be those that it has at other thicknesses."}, {"member": "tetragonal (P4₂/nmc), (101)", "r²SCAN+rVV10": 1.358, "r²SCAN": 1.141, "PBEsol": 1.085, "LDA": 1.283, "one-shot HSE06": 1.051}], "agreement": {"margin": 0.02, "all methods": {"on_each_member's_sign": {"agree": 6, "disagree": 0}, "on_each_pair's_order": {"agree": 13, "disagree": 0, "too_close_to_tell": 2}}, "r²SCAN against r²SCAN+rVV10": {"on_each_member's_sign": {"agree": 6, "disagree": 0}, "on_each_pair's_order": {"agree": 15, "disagree": 0}, "mean_difference": -0.234, "mean_absolute_difference_as_percent_of_the_mean_size": 17.5, "mean_absolute_difference_in_changes_between_members_as_percent_of_their_mean_size": 8.2}, "PBEsol against r²SCAN+rVV10": {"on_each_member's_sign": {"agree": 6, "disagree": 0}, "on_each_pair's_order": {"agree": 14, "disagree": 0, "too_close_to_tell": 1}, "mean_difference": -0.276, "mean_absolute_difference_as_percent_of_the_mean_size": 20.6, "mean_absolute_difference_in_changes_between_members_as_percent_of_their_mean_size": 14.7}, "LDA against r²SCAN+rVV10": {"on_each_member's_sign": {"agree": 6, "disagree": 0}, "on_each_pair's_order": {"agree": 14, "disagree": 0, "too_close_to_tell": 1}, "mean_difference": -0.0435, "mean_absolute_difference_as_percent_of_the_mean_size": 3.4, "mean_absolute_difference_in_changes_between_members_as_percent_of_their_mean_size": 22.7}, "one-shot HSE06 against r²SCAN+rVV10": {"on_each_member's_sign": {"agree": 6, "disagree": 0}, "on_each_pair's_order": {"agree": 13, "disagree": 0, "too_close_to_tell": 2}, "mean_difference": -0.327, "mean_absolute_difference_as_percent_of_the_mean_size": 24.5, "mean_absolute_difference_in_changes_between_members_as_percent_of_their_mean_size": 14.4}}}, {"quantity": "the film's energy over the compound's usual crystal, in meV per cation", "methods_and_checks": ["Single points, in VASP unless another code is named, on r²SCAN+rVV10 structures that the learned potential PET-MAD searched, at 0 K with static nuclei. One-shot HSE06 is HSE06's energy and levels on r²SCAN+rVV10's orbitals, without self-consistency. r²SCAN+rVV10's bare surface energies, as means over Wulff shapes, against 17 measured on oxides, nearly all by calorimetry on powders: 28% off on average (our mark is 25%), and 7 are too large in size; the changes between them are 79% off (mark 50%), and 37 of 49 go the right way. This missed our marks. The measurements disagree too: monoclinic ZrO2 has 3.45 J/m² by its heat of solution (Radha et al., 2009), and 1.93 by that of adsorbing water (Drazin and Castro, 2015). r²SCAN+rVV10's shifts of the outer atoms, against 18 from diffraction on TiO2, Al2O3, MgO and ZnO: 64% off on average (our mark is 40%), and 12 are too large in size; 16 of 18 have the right sign. This missed our marks. A search with twice the effort, from another seed, found a lower form, by over 0.02 J/m², in 0 of 40 bare films that keep their phase. The largest gain was 0.00 J/m², or 0% of their mean surface energy. The records give the forms so found, but a film with no such start may have missed as much."], "members": [{"member": "antipolar orthorhombic (Pbca), (211)", "r²SCAN+rVV10": 431.0, "r²SCAN": 386.6, "PBEsol": 362.2, "LDA": 399.2, "one-shot HSE06": 364.4}, {"member": "cubic (Fm-3m), (111)", "note": "It keeps its phase only while its symmetry is held.", "r²SCAN+rVV10": 461.6, "r²SCAN": 429.3, "PBEsol": 393.1, "LDA": 400.1, "one-shot HSE06": 409.1}, {"member": "cubic P-43m (the rhombohedral R3m phase before any strain), (111)", "note": "It keeps its phase only while its symmetry is held.", "r²SCAN+rVV10": 448.8, "r²SCAN": 412.6, "PBEsol": 384.4, "LDA": 401.4, "one-shot HSE06": 398.0}, {"member": "monoclinic (P2₁/c), (-111)", "r²SCAN+rVV10": 374.9, "r²SCAN": 320.0, "PBEsol": 289.6, "LDA": 328.7, "one-shot HSE06": 284.1}, {"member": "monoclinic (P2₁/c), (111)", "r²SCAN+rVV10": 470.3, "r²SCAN": 406.7, "PBEsol": 380.9, "LDA": 438.6, "one-shot HSE06": 370.5}, {"member": "polar orthorhombic (Pca2₁), (111)", "note": "A film that we count as having left this phase is 0.11 J/m² lower in r²SCAN+rVV10. Its faces have over 11 μC/cm² of uncancelled charge. Any faces with which it leaves its phase are passed over, so its faces needn't be those that it has at other thicknesses.", "r²SCAN+rVV10": 480.8, "r²SCAN": 432.7, "PBEsol": 410.8, "LDA": 451.0, "one-shot HSE06": 407.6}, {"member": "tetragonal (P4₂/nmc), (101)", "r²SCAN+rVV10": 444.6, "r²SCAN": 405.7, "PBEsol": 382.7, "LDA": 405.9, "one-shot HSE06": 392.4}], "agreement": {"margin": 3.0, "all methods": {"on_each_member's_sign": {"agree": 7, "disagree": 0}, "on_each_pair's_order": {"agree": 12, "disagree": 5, "too_close_to_tell": 4}}, "r²SCAN against r²SCAN+rVV10": {"on_each_member's_sign": {"agree": 7, "disagree": 0}, "on_each_pair's_order": {"agree": 18, "disagree": 2, "too_close_to_tell": 1}, "mean_difference": -45.5, "mean_absolute_difference_as_percent_of_the_mean_size": 10.2, "mean_absolute_difference_in_changes_between_members_as_percent_of_their_mean_size": 34.0}, "PBEsol against r²SCAN+rVV10": {"on_each_member's_sign": {"agree": 7, "disagree": 0}, "on_each_pair's_order": {"agree": 17, "disagree": 2, "too_close_to_tell": 2}, "mean_difference": -72.6, "mean_absolute_difference_as_percent_of_the_mean_size": 16.3, "mean_absolute_difference_in_changes_between_members_as_percent_of_their_mean_size": 30.4}, "LDA against r²SCAN+rVV10": {"on_each_member's_sign": {"agree": 7, "disagree": 0}, "on_each_pair's_order": {"agree": 16, "disagree": 2, "too_close_to_tell": 3}, "mean_difference": -41.0, "mean_absolute_difference_as_percent_of_the_mean_size": 9.2, "mean_absolute_difference_in_changes_between_members_as_percent_of_their_mean_size": 34.1}, "one-shot HSE06 against r²SCAN+rVV10": {"on_each_member's_sign": {"agree": 7, "disagree": 0}, "on_each_pair's_order": {"agree": 17, "disagree": 3, "too_close_to_tell": 1}, "mean_difference": -69.4, "mean_absolute_difference_as_percent_of_the_mean_size": 15.6, "mean_absolute_difference_in_changes_between_members_as_percent_of_their_mean_size": 59.3}}}, {"quantity": "the film's gap, in eV", "methods_and_checks": ["Single points, in VASP unless another code is named, on r²SCAN+rVV10 structures that the learned potential PET-MAD searched, at 0 K with static nuclei. One-shot HSE06 is HSE06's energy and levels on r²SCAN+rVV10's orbitals, without self-consistency. The crystals' ionisation energies in HSE06, one-shot or self-consistent, against 9 from photoemission on oxides and GaN: 7% off on average (our mark is 10%), and 3 are too large in size; the changes between them are 71% off (mark 50%), and 24 of 27 go the right way. This missed our marks. A search with twice the effort, from another seed, found a lower form, by over 0.02 J/m², in 0 of 40 bare films that keep their phase. The largest gain was 0.00 J/m², or 0% of their mean surface energy. The records give the forms so found, but a film with no such start may have missed as much. One-shot gaps are wider than self-consistent ones by 10% in TiO2, 32% in CeO2, and within 5% of them in our other compounds that had both."], "members": [{"member": "antipolar orthorhombic (Pbca), (211)", "r²SCAN+rVV10": 4.02, "one-shot HSE06": 5.21}, {"member": "cubic (Fm-3m), (111)", "note": "It keeps its phase only while its symmetry is held.", "r²SCAN+rVV10": 4.09, "one-shot HSE06": 5.29}, {"member": "cubic P-43m (the rhombohedral R3m phase before any strain), (111)", "note": "It keeps its phase only while its symmetry is held.", "r²SCAN+rVV10": 4.22, "one-shot HSE06": 5.47}, {"member": "monoclinic (P2₁/c), (-111)", "r²SCAN+rVV10": 3.95, "one-shot HSE06": 5.14}, {"member": "monoclinic (P2₁/c), (111)", "r²SCAN+rVV10": 4.25, "one-shot HSE06": 5.44}, {"member": "polar orthorhombic (Pca2₁), (111)", "note": "A film that we count as having left this phase is 0.11 J/m² lower in r²SCAN+rVV10. Its faces have over 11 μC/cm² of uncancelled charge. Any faces with which it leaves its phase are passed over, so its faces needn't be those that it has at other thicknesses.", "r²SCAN+rVV10": 2.81, "one-shot HSE06": 4.0}, {"member": "tetragonal (P4₂/nmc), (101)", "r²SCAN+rVV10": 4.28, "one-shot HSE06": 5.5}], "agreement": {"margin": 0.05, "one-shot HSE06 against r²SCAN+rVV10": {"on_each_member's_sign": {"agree": 7, "disagree": 0}, "on_each_pair's_order": {"agree": 18, "disagree": 0, "too_close_to_tell": 3}, "mean_difference": 1.2, "mean_absolute_difference_as_percent_of_the_mean_size": 30.5, "mean_absolute_difference_in_changes_between_members_as_percent_of_their_mean_size": 4.8}}}, {"quantity": "the crystal's ionisation energy through the film's faces, as their mean, in eV", "methods_and_checks": ["Single points, in VASP unless another code is named, on r²SCAN+rVV10 structures that the learned potential PET-MAD searched, at 0 K with static nuclei. One-shot HSE06 is HSE06's energy and levels on r²SCAN+rVV10's orbitals, without self-consistency. The crystals' ionisation energies in HSE06, one-shot or self-consistent, against 9 from photoemission on oxides and GaN: 7% off on average (our mark is 10%), and 3 are too large in size; the changes between them are 71% off (mark 50%), and 24 of 27 go the right way. This missed our marks. A search with twice the effort, from another seed, found a lower form, by over 0.02 J/m², in 0 of 40 bare films that keep their phase. The largest gain was 0.00 J/m², or 0% of their mean surface energy. The records give the forms so found, but a film with no such start may have missed as much. One-shot gaps are wider than self-consistent ones by 10% in TiO2, 32% in CeO2, and within 5% of them in our other compounds that had both."], "members": [{"member": "antipolar orthorhombic (Pbca), (211)", "r²SCAN+rVV10": 7.54, "one-shot HSE06": 8.3}, {"member": "cubic (Fm-3m), (111)", "note": "It keeps its phase only while its symmetry is held.", "r²SCAN+rVV10": 7.34, "one-shot HSE06": 8.03}, {"member": "cubic P-43m (the rhombohedral R3m phase before any strain), (111)", "note": "It keeps its phase only while its symmetry is held.", "r²SCAN+rVV10": 7.72, "one-shot HSE06": 8.45}, {"member": "monoclinic (P2₁/c), (-111)", "r²SCAN+rVV10": 7.32, "one-shot HSE06": 8.05}, {"member": "monoclinic (P2₁/c), (111)", "r²SCAN+rVV10": 7.37, "one-shot HSE06": 8.11}, {"member": "polar orthorhombic (Pca2₁), (111)", "note": "A film that we count as having left this phase is 0.11 J/m² lower in r²SCAN+rVV10. Its faces have over 11 μC/cm² of uncancelled charge. Any faces with which it leaves its phase are passed over, so its faces needn't be those that it has at other thicknesses."}, {"member": "tetragonal (P4₂/nmc), (101)", "r²SCAN+rVV10": 7.68, "one-shot HSE06": 8.38}], "agreement": {"margin": 0.05, "one-shot HSE06 against r²SCAN+rVV10": {"on_each_member's_sign": {"agree": 6, "disagree": 0}, "on_each_pair's_order": {"agree": 11, "disagree": 0, "too_close_to_tell": 4}, "mean_difference": 0.725, "mean_absolute_difference_as_percent_of_the_mean_size": 9.7, "mean_absolute_difference_in_changes_between_members_as_percent_of_their_mean_size": 14.7}}}, {"quantity": "the mean surface stress, in N/m", "methods_and_checks": ["Single points, in VASP unless another code is named, on r²SCAN+rVV10 structures that the learned potential PET-MAD searched, at 0 K with static nuclei. One-shot HSE06 is HSE06's energy and levels on r²SCAN+rVV10's orbitals, without self-consistency. It hasn't been checked against measurements. A search with twice the effort, from another seed, found a lower form, by over 0.02 J/m², in 0 of 40 bare films that keep their phase. The largest gain was 0.00 J/m², or 0% of their mean surface energy. The records give the forms so found, but a film with no such start may have missed as much."], "members": [{"member": "antipolar orthorhombic (Pbca), (211)", "r²SCAN+rVV10": 3.96}, {"member": "cubic (Fm-3m), (111)", "note": "It keeps its phase only while its symmetry is held.", "r²SCAN+rVV10": 5.73}, {"member": "cubic P-43m (the rhombohedral R3m phase before any strain), (111)", "note": "It keeps its phase only while its symmetry is held.", "r²SCAN+rVV10": 5.38}, {"member": "monoclinic (P2₁/c), (-111)", "r²SCAN+rVV10": 2.86}, {"member": "monoclinic (P2₁/c), (111)", "r²SCAN+rVV10": 2.97}, {"member": "polar orthorhombic (Pca2₁), (111)", "note": "A film that we count as having left this phase is 0.11 J/m² lower in r²SCAN+rVV10. Its faces have over 11 μC/cm² of uncancelled charge. Any faces with which it leaves its phase are passed over, so its faces needn't be those that it has at other thicknesses."}, {"member": "tetragonal (P4₂/nmc), (101)", "r²SCAN+rVV10": 4.52}]}, {"quantity": "the vacuum's level beside the polarisation's negative face, over that beside its positive one, in eV", "methods_and_checks": ["Single points, in VASP unless another code is named, on r²SCAN+rVV10 structures that the learned potential PET-MAD searched, at 0 K with static nuclei. One-shot HSE06 is HSE06's energy and levels on r²SCAN+rVV10's orbitals, without self-consistency. It hasn't been checked against measurements. A search with twice the effort, from another seed, found a lower form, by over 0.02 J/m², in 0 of 40 bare films that keep their phase. The largest gain was 0.00 J/m², or 0% of their mean surface energy. The records give the forms so found, but a film with no such start may have missed as much."], "members": [{"member": "cubic P-43m (the rhombohedral R3m phase before any strain), (111)", "note": "It keeps its phase only while its symmetry is held.", "r²SCAN+rVV10": 0.07, "r²SCAN": 0.07, "PBEsol": 0.07, "LDA": 0.07}, {"member": "polar orthorhombic (Pca2₁), (111)", "note": "A film that we count as having left this phase is 0.11 J/m² lower in r²SCAN+rVV10. Its faces have over 11 μC/cm² of uncancelled charge. Any faces with which it leaves its phase are passed over, so its faces needn't be those that it has at other thicknesses.", "r²SCAN+rVV10": 1.97, "r²SCAN": 1.96, "PBEsol": 1.79, "LDA": 1.81}], "agreement": {"margin": 0.05, "all methods": {"on_each_member's_sign": {"agree": 2, "disagree": 0}, "on_each_pair's_order": {"agree": 1, "disagree": 0}}, "r²SCAN against r²SCAN+rVV10": {"on_each_member's_sign": {"agree": 2, "disagree": 0}, "on_each_pair's_order": {"agree": 1, "disagree": 0}, "mean_difference": -0.005, "mean_absolute_difference_as_percent_of_the_mean_size": 0.5, "mean_absolute_difference_in_changes_between_members_as_percent_of_their_mean_size": 0.5}, "PBEsol against r²SCAN+rVV10": {"on_each_member's_sign": {"agree": 2, "disagree": 0}, "on_each_pair's_order": {"agree": 1, "disagree": 0}, "mean_difference": -0.09, "mean_absolute_difference_as_percent_of_the_mean_size": 8.8, "mean_absolute_difference_in_changes_between_members_as_percent_of_their_mean_size": 9.5}, "LDA against r²SCAN+rVV10": {"on_each_member's_sign": {"agree": 2, "disagree": 0}, "on_each_pair's_order": {"agree": 1, "disagree": 0}, "mean_difference": -0.08, "mean_absolute_difference_as_percent_of_the_mean_size": 7.8, "mean_absolute_difference_in_changes_between_members_as_percent_of_their_mean_size": 8.4}}}]}